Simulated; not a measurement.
{"subject": "Segregation of Ti to the coincidence interface of Ru(0001) with two sheets of graphene", "series": ["Guests at the coincidence interface of Ru(0001) with two sheets of graphene, in which the guest changes", "Ti at the interfaces of Ru (hcp), in which the other material or the faces that meet changes"], "method": "Plane-wave PAW r²SCAN+rVV10, at a cutoff of 450 eV, with no spin–orbit coupling, zero-point energy or entropy. The periodic cell has 155 sites and one guest for every 0.82 nm² of the interface, 9.7 Å from its images. Its size is fixed, and its second interface, whose atoms are held, is 15.4 Å away across the Ru. The learned potential PET-MAD proposed forms at the interface from 25 starts. r²SCAN+rVV10 relaxed 6 of those forms, mostly the likeliest to be lowest. The perfect crystal, in a cell of 96 sites, was searched likewise. The starts had the guest both on sites and in holes, and an atom that it replaces goes to the perfect crystal. A guest beside a vacancy wasn't tried, and a large one may lie lower there. Nor was it tried on the sites of the C or inside that, where it may lie lower. Relaxations ran to 0.015 eV/Å, looser than the program's default, on 6 k-points with a Gaussian smearing of 0.25 eV. Each energy is a single point on 31 k-points, at a smearing of 0.15 eV, with a search for lower electronic states, extrapolated to no smearing. In those the program solves a few k-points and interpolates to the rest, which isn't its default, and the search's trials take a coarser mesh. The other cells' meshes are about as dense. The other methods are such single points on r²SCAN+rVV10's lowest structures, scaled to their own volume of Ru: rev-vdW-DF2 (390 eV, lengths × 1.0054) and RPBE+D4 (390 eV, lengths × 1.0022). Neighbours are an element's atoms up to 1.25 times as far as its nearest. A segregation energy is a form's energy less that of the guest's lowest form in the perfect crystal, so a negative one means that the interface binds it. Whether the guest would dissolve or precipitate isn't tested.", "known_errors": "In our tests on 6 cases at interfaces, twice the area moved the lowest segregation energy by 0.04 eV on average (8% of the mean size, and at most 0.11 eV), and the change in the work of separation by 0.07 eV on average (8% of the mean size, and at most 0.18 eV). Harder searches on other potentials found a form over 0.05 eV lower, in the bulk or at the interface, in none of 20 random cases, and on the faces in 4 of 20. None of those tests had a compound wire or SiO2. ", "lab_check": "Too few measurements could be compared to pass or fail our segregation energies at interfaces. Against the only one, a loosely measured enthalpy at Al's interface with Al₂O₃, r²SCAN bound the guest too weakly, by 57% of the measured size.", "clean_interface": {"method": "r²SCAN+rVV10", "surface_cells_of_wire_and_partner": [13, 16], "angle_between_their_shortest_lattice_vectors_deg": 13.9, "wire_strain_percent": 0, "partner_principal_strains_percent": [-1.0, -1.0], "wire_thickness_A": 15.4, "partner_thickness_A": 6.3, "wire_atoms_in_a_full_layer": 13, "wire_atoms_added_at_the_interface": 0, "wires_outer_layers": [{"atoms": 13, "spacing_from_the_partners_first_layer_A": 2.46}], "pairs_across_the_interface": {"Ru-C": {"shortest_A": 2.22, "within_2.66_A": {"pairs_per_nm2": 19.5, "mean_A": 2.38}}}, "work_of_separation_J_m2": 0.72, "work_of_parting_one_layer_within_the_wire_J_m2": 6.76, "found_by": "learned potentials' searches over translations and the number of the wire's atoms, with the lowest forms relaxed in r²SCAN+rVV10. The orientation and termination were chosen, and the interface was kept sharp."}, "doubts": ["Some of these results are doubtful; see the notes after them."], "in_the_perfect_crystal": [{"form": "in place of Ru", "r²SCAN+rVV10": {"site_without_the_guest": {"neighbours": "12 Ru at a mean 2.66 Å", "Voronoi_volume_A3": 13.4}, "guest_to_neighbours_A": {"Ru": [2.65, 2.65, 2.65, 2.65, 2.65, 2.65, 2.72, 2.72, 2.72, 2.72, 2.72, 2.72]}, "guest_Voronoi_volume_A3": 13.7, "largest_move_of_the_host_A": 0.02, "guest_Bader_charge_e": 1.45, "guest_Hirshfeld_moment_muB": 0.0}, "rev-vdW-DF2": {"guest_Hirshfeld_moment_muB": 0.0}, "RPBE+D4": {"guest_Hirshfeld_moment_muB": 0.0}}], "at_the_interface": [{"form": "in place of Ru, 0.6 Å from the plane (the roomiest site)", "such_places_per_nm2": 3.66, "r²SCAN+rVV10": {"site_without_the_guest": {"neighbours": "9 Ru at a mean 2.64 Å and 8 C at a mean 3.23 Å", "Voronoi_volume_A3": 14.4}, "guest_off_that_site_A": 0.65, "guest_to_neighbours_A": {"C": [2.4, 2.43, 2.5, 2.51, 2.64, 2.65], "Ru": [2.69, 2.73, 2.76, 2.79, 2.85, 2.85, 3.0, 3.04, 3.07]}, "guest_Voronoi_volume_A3": 14.1, "largest_move_of_the_host_A": 0.19, "guest_Bader_charge_e": 1.43, "guest_Hirshfeld_moment_muB": 0.0, "segregation_energy_eV": -0.96}, "rev-vdW-DF2": {"guest_Hirshfeld_moment_muB": 0.0}, "RPBE+D4": {"guest_Hirshfeld_moment_muB": 0.0}}, {"form": "in place of Ru, 1.2 Å from the plane", "such_places_per_nm2": 3.66, "r²SCAN+rVV10": {"site_without_the_guest": {"neighbours": "3 C at a mean 2.52 Å and 9 Ru at a mean 2.67 Å", "Voronoi_volume_A3": 13.1}, "guest_to_neighbours_A": {"C": [2.41, 2.45, 2.75, 2.9], "Ru": [2.68, 2.69, 2.69, 2.69, 2.7, 2.71, 2.71, 2.73, 2.75]}, "guest_Voronoi_volume_A3": 13.6, "largest_move_of_the_host_A": 0.18, "guest_Bader_charge_e": 1.43, "guest_Hirshfeld_moment_muB": 0.0, "segregation_energy_eV": -0.81}}, {"form": "in place of Ru, 1.2 Å from the plane", "such_places_per_nm2": 3.66, "r²SCAN+rVV10": {"site_without_the_guest": {"neighbours": "3 C at a mean 2.65 Å and 9 Ru at a mean 2.66 Å", "Voronoi_volume_A3": 13.5}, "guest_to_neighbours_A": {"C": [2.41, 2.59, 2.68, 2.93, 2.96], "Ru": [2.71, 2.72, 2.72, 2.72, 2.72, 2.73, 2.73, 2.74, 2.74]}, "guest_Voronoi_volume_A3": 14.0, "largest_move_of_the_host_A": 0.19, "guest_Bader_charge_e": 1.43, "guest_Hirshfeld_moment_muB": 0.0, "segregation_energy_eV": -0.81}}, {"form": "in place of Ru, 1.3 Å from the plane (the tightest site)", "such_places_per_nm2": 1.22, "r²SCAN+rVV10": {"site_without_the_guest": {"neighbours": "4 C at a mean 2.60 Å and 9 Ru at a mean 2.65 Å", "Voronoi_volume_A3": 12.8}, "guest_to_neighbours_A": {"C": [2.25, 2.64, 2.64, 2.64], "Ru": [2.61, 2.61, 2.61, 2.7, 2.7, 2.7, 2.71, 2.71, 2.72]}, "guest_Voronoi_volume_A3": 13.0, "largest_move_of_the_host_A": 0.12, "guest_Bader_charge_e": 1.42, "guest_Hirshfeld_moment_muB": 0.0, "segregation_energy_eV": -0.75}}, {"form": "in place of Ru, 1.2 Å from the plane", "such_places_per_nm2": 3.66, "r²SCAN+rVV10": {"site_without_the_guest": {"neighbours": "3 C at a mean 2.55 Å and 9 Ru at a mean 2.66 Å", "Voronoi_volume_A3": 13.1}, "guest_to_neighbours_A": {"C": [2.42, 2.43, 2.77, 2.87, 3.02], "Ru": [2.68, 2.69, 2.69, 2.7, 2.71, 2.71, 2.72, 2.73, 2.76]}, "guest_Voronoi_volume_A3": 13.6, "largest_move_of_the_host_A": 0.47, "guest_Bader_charge_e": 1.43, "guest_Hirshfeld_moment_muB": 0.0, "segregation_energy_eV": -0.72}}, {"form": "in place of Ru, 3.3 Å from the plane", "such_places_per_nm2": 1.22, "r²SCAN+rVV10": {"site_without_the_guest": {"neighbours": "12 Ru at a mean 2.65 Å", "Voronoi_volume_A3": 13.2}, "guest_to_neighbours_A": {"Ru": [2.54, 2.54, 2.54, 2.71, 2.71, 2.71, 2.71, 2.71, 2.71, 2.72, 2.72, 2.72]}, "guest_Voronoi_volume_A3": 13.4, "largest_move_of_the_host_A": 0.05, "guest_Bader_charge_e": 1.46, "guest_Hirshfeld_moment_muB": 0.0, "segregation_energy_eV": -0.44}}], "lowest_form": {"segregation_energy_eV": {"r²SCAN+rVV10": -0.96, "rev-vdW-DF2": -0.96, "RPBE+D4": -0.59}, "agreement": "The methods agree on the sign. In r²SCAN+rVV10, rev-vdW-DF2 and RPBE+D4 the interface binds the guest. They span 0.37 eV, or 39% of the largest."}, "cohesion": {"method": "The cell is parted between its two materials by 13 Å of vacuum, with a dipole correction, and relaxed. The change in the work of separation is the guest's energy on the faces less that in its lowest form at the interface (Rice and Wang's measure), so a positive one strengthens it and a negative one embrittles it. This is ideal brittle parting, with no plasticity, and it matters only as far as the guest gathers there. r²SCAN+rVV10 relaxed 4 of the potential's forms on the faces. The two materials stay joined at the cell's second interface.", "lab_check": "This sort missed its lab check, of the sign of a guest's effect on adhesion. With the guest in the lowest form that counted on either face, r²SCAN (in some cases r²SCAN+rVV10) had the right sign in 12 of 13 cases where it lowers a measured adhesion, and in 6 of 11 where it raises one (3 of 11 before we found values on oxides' faces unsound, and stopped counting them). With the guest kept on the wire's face those were 9 of 13 and 9 of 11. Most of the measurements are loose, and a bare face can be far more reactive than a real one.", "doubts": ["Some of these results are doubtful; see the notes after them."], "with_the_guest_on_the_face_of_the_wire": {"form": "in place of Ru, in the outermost plane of the face of Ru", "r²SCAN+rVV10": {"site_without_the_guest": {"neighbours": "9 Ru at a mean 2.66 Å"}, "guest_to_neighbours_A": {"Ru": [2.66, 2.66, 2.66, 2.74, 2.74, 2.74, 2.74, 2.74, 2.74]}, "largest_move_of_the_host_A": 0.15, "guest_Bader_charge_e": 1.38, "guest_Hirshfeld_moment_muB": 0.0, "change_in_work_function_eV": -0.09, "segregation_energy_eV": -0.49}, "rev-vdW-DF2": {"guest_Hirshfeld_moment_muB": 0.0}, "RPBE+D4": {"guest_Hirshfeld_moment_muB": 0.0}, "change_in_work_of_separation_eV_per_guest": {"r²SCAN+rVV10": 0.47, "rev-vdW-DF2": 0.51, "RPBE+D4": -0.06}, "at_this_coverage": {"r²SCAN+rVV10": {"J_m2": 0.09, "percent_of_the_clean_work": 12.8}}, "agreement": "The methods disagree on the sign. In RPBE+D4 it lowers the work of separation of the interface. In r²SCAN+rVV10 and rev-vdW-DF2 it raises the work of separation of the interface. They span 0.57 eV, or 112% of the largest."}, "with_the_guest_on_the_face_of_the_other_material": {"form": "added, 1.8 Å beyond the outermost plane of the face of C", "r²SCAN+rVV10": {"guest_to_neighbours_A": {"C": [2.36, 2.36, 2.36, 2.36, 2.36, 2.36]}, "largest_move_of_the_host_A": 0.08, "guest_Bader_charge_e": 0.78, "guest_Hirshfeld_moment_muB": 2.68, "change_in_work_function_eV": -0.55, "segregation_energy_eV": 4.49}, "rev-vdW-DF2": {"guest_Hirshfeld_moment_muB": 2.58}, "RPBE+D4": {"guest_Hirshfeld_moment_muB": 2.59}, "change_in_work_of_separation_eV_per_guest": {"r²SCAN+rVV10": 5.45, "rev-vdW-DF2": 5.62, "RPBE+D4": 5.22}, "at_this_coverage": {"r²SCAN+rVV10": {"J_m2": 1.07, "percent_of_the_clean_work": 148.1}}, "agreement": "The methods agree on the sign. In r²SCAN+rVV10, rev-vdW-DF2 and RPBE+D4 it raises the work of this parting, which isn't the easiest. They span 0.40 eV, or 7% of the largest."}, "notes_on_the_results": {"doubts": ["In RPBE+D4, on the faces, the program questioned a state or an energy (dispersion_reference_change)."]}}, "structure": {"about": "The lowest form at the interface, relaxed in r²SCAN+rVV10, in Å, from the guest outwards. The interface is normal to z.", "cell": [[9.439, 2.335, 0.0], [-6.742, 7.006, 0.0], [-5.394, 1.557, 21.679]], "atoms": "Ti 0.00 0.00 0.00; C -0.83 -0.95 2.04; C 0.51 -1.33 1.97; C -1.18 0.41 2.17; C 1.51 -0.35 1.98; C 1.17 1.01 2.14; C -0.17 1.39 2.25; Ru 1.30 2.27 -0.62; Ru 2.66 -0.11 -0.58; Ru -1.41 2.29 -0.62; Ru 1.25 -2.42 -0.61; Ru -2.78 -0.05 -0.59; Ru -1.44 -2.39 -0.56; Ru 1.27 0.69 -2.62; Ru -1.38 0.70 -2.62; Ru -0.07 -1.59 -2.63; C -1.83 -1.91 1.74; C 0.85 -2.67 1.64; C -2.52 0.80 1.97; C 2.85 -0.73 1.68; C 2.17 1.98 1.95; C -0.51 2.76 2.17; C -3.19 -1.52 1.68; C -3.52 -0.16 1.73; C -1.51 -3.28 1.65; C -0.16 -3.67 1.62; Ru -0.06 3.03 -2.63; C -2.85 2.16 1.91; Ru 2.62 -1.62 -2.64; C 2.20 -3.08 1.61; C -1.85 3.12 1.97; Ru -2.74 -1.61 -2.64; C 3.21 -2.11 1.63; C 3.86 0.23 1.65; C 3.52 1.60 1.72; C 0.50 3.72 2.01; C 1.84 3.34 1.93; Ru 3.99 -2.42 -0.56; Ru -4.09 2.29 -0.63; Ru -0.06 -0.07 -4.75; Ru 2.64 3.04 -2.66; Ru 3.98 0.72 -2.66; Ru -2.76 3.05 -2.66; Ru -4.11 0.72 -2.66; Ru 1.28 -3.97 -2.67; Ru -1.41 -3.96 -2.65; C -4.19 2.54 1.61; C -4.89 0.22 1.64; C 0.27 0.12 5.34; Ru 5.33 -0.06 -0.64; C -0.74 -0.85 5.27; Ru 1.29 2.27 -4.78; Ru 2.63 -0.07 -4.78; C 5.23 -0.16 1.58; Ru -1.41 2.26 -4.78; C 4.55 -2.52 1.71; Ru -5.45 -0.09 -0.58; Ru 1.28 -2.40 -4.78; Ru -2.76 -0.07 -4.78; C 1.62 -0.27 5.27; Ru -1.41 -2.40 -4.77; C -0.06 1.49 5.40; C -0.40 -2.21 5.15; C -2.09 -0.46 5.25; C -5.23 1.58 1.60; C 1.95 -1.63 5.15; C 0.95 -2.60 5.10; C -1.42 1.88 5.34; C -2.43 0.90 5.27; C 2.63 0.71 5.25; C 0.95 2.46 5.34; C 5.57 -1.54 1.65; C 2.30 2.07 5.27; Ru 5.33 -1.63 -2.65; C -3.10 -1.43 5.18; C -1.41 -3.19 5.14; C -1.75 3.24 5.27; C 3.30 -2.02 5.14; C -2.76 -2.80 5.17; C -3.77 1.29 5.15; C 0.61 3.82 5.27; C 3.98 0.32 5.18; Ru 3.98 2.26 -4.79; Ru 3.98 -2.40 -4.77; Ru -4.10 2.26 -4.79; Ru -0.07 -4.73 -4.79; C -0.74 4.21 5.25; C 4.32 -1.04 5.17; C -4.45 -1.04 5.17; C -3.10 3.63 5.15; C -4.78 0.32 5.14; C -4.11 2.65 5.10; Ru 1.29 0.71 -6.91; C -6.59 1.97 1.64; Ru -1.41 0.71 -6.91; Ru -0.06 -1.62 -6.91; Ru 6.70 -2.40 -0.60; Ru 5.34 -0.07 -4.78; Ru -6.81 2.25 -0.61; C 6.91 -1.94 1.71; Ru -0.06 3.04 -6.90; Ru 2.63 -1.62 -6.90; Ru -2.76 -1.62 -6.90; C 5.67 -1.44 5.18; Ru 2.63 3.05 -6.92; Ru 3.98 0.71 -6.91; C -5.46 3.04 5.05; C -6.13 0.71 5.15; Ru 1.29 -3.96 -6.91; Ru -4.11 0.71 -6.92; C -6.47 2.07 5.10; Ru 6.68 -2.40 -4.77; Ru -0.06 1.49 8.43; Ru 1.29 -0.86 8.45; Ru -1.42 -0.85 8.45; Ru 5.33 -1.62 -6.91; Ru 3.98 -3.96 -6.92; Ru 2.64 1.48 8.45; Ru -2.77 1.48 8.45; Ru -0.06 -0.07 -9.03; Ru -0.06 -3.18 8.45; Ru -1.41 3.83 8.45; Ru 3.99 -0.85 8.45; Ru 1.29 2.27 -9.05; Ru 2.63 -0.07 -9.05; Ru -1.41 2.27 -9.05; Ru -4.12 -0.85 8.45; Ru -2.76 -3.18 8.45; Ru 1.28 -2.40 -9.05; Ru -2.76 -0.07 -9.05; Ru -1.41 -2.40 -9.05; C -7.82 2.46 5.15; Ru 3.98 2.27 -9.05; Ru -4.11 3.82 8.45; Ru 3.98 -2.40 -9.05; Ru -5.46 1.49 8.45; Ru -0.06 -0.07 10.49; Ru 5.33 -0.07 -9.05; Ru 2.63 -4.74 -9.05; Ru 8.03 -1.62 -6.92; Ru 1.28 2.26 10.49; Ru 2.63 -0.07 10.49; Ru -1.41 2.26 10.49; Ru 1.29 -2.40 10.50; Ru -2.76 -0.07 10.50; Ru -1.41 -2.40 10.50; Ru -4.11 2.26 10.49; Ru 6.68 -2.40 -9.05; Ru -4.11 -2.41 10.50; Ru -2.76 4.60 10.50; Ru -5.46 -0.07 10.49; Ru -8.16 1.50 8.45; Ru -6.81 2.26 10.49; Ru 9.37 -2.40 -9.05; Ru -9.50 2.27 10.50"}, "notes_on_the_results": {"doubts": ["In RPBE+D4, at the interface, the program questioned a state or an energy (dispersion_reference_change)."]}, "run_times": ["r²SCAN+rVV10 stresses of the perfect crystal, for its lattice, in the DFT code (2 atoms): 25 s on 16 vCPUs (AMD EPYC).", "relaxations with the learned potential PET-MAD, which propose the guest's sites, 3 runs (96 to 155 atoms): 116 to 354 s each on 16 vCPUs (AMD EPYC).", "r²SCAN+rVV10 relaxation, 19 runs (96 to 156 atoms): 114 to 9,255 s each on 8 vCPUs (AMD EPYC, Intel Xeon).", "r²SCAN+rVV10 single point, with a search for lower electronic states, in the DFT code, 2 runs (96 atoms): 807 to 1,728 s each on 8 vCPUs (AMD EPYC, Intel Xeon).", "rev-vdW-DF2 stresses of the perfect crystal, for its lattice, in the DFT code (2 atoms): 16 s on 16 vCPUs (AMD EPYC).", "rev-vdW-DF2 single point, with a search for lower electronic states, in the DFT code, 2 runs (96 atoms): 487 to 1,379 s each on 8 vCPUs (AMD EPYC, Intel Xeon).", "RPBE+D4 stresses of the perfect crystal, for its lattice, in the DFT code (2 atoms): 14 s on 16 vCPUs (AMD EPYC).", "RPBE+D4 single point, with a search for lower electronic states, in the DFT code, 2 runs (96 atoms): 320 to 901 s each on 8 vCPUs (AMD EPYC, Intel Xeon).", "r²SCAN+rVV10 single point, with a search for lower electronic states, in the DFT code, 7 runs (155 atoms): 572 to 1,586 s each on 16 vCPUs (AMD EPYC, Intel Xeon).", "rev-vdW-DF2 single point, with a search for lower electronic states, in the DFT code (155 atoms): 1,002 s on 16 vCPUs (Intel Xeon).", "rev-vdW-DF2 single point, with a search for lower electronic states, in the DFT code (155 atoms): 34 s on one H200.", "RPBE+D4 single point, with a search for lower electronic states, in the DFT code (155 atoms): 352 s on 16 vCPUs (Intel Xeon).", "RPBE+D4 single point, with a search for lower electronic states, in the DFT code (155 atoms): 34 s on one H200.", "r²SCAN+rVV10 single point, with a search for lower electronic states, in the DFT code (155 atoms): 67 s on one H200.", "r²SCAN+rVV10 single point, with a search for lower electronic states, in the DFT code, 4 runs (155 to 156 atoms): 58 to 101 s each on one H100.", "r²SCAN+rVV10 relaxation (156 atoms): 47 s on one H100.", "rev-vdW-DF2 single point, with a search for lower electronic states, in the DFT code, 3 runs (155 to 156 atoms): 28 to 32 s each on one H100.", "RPBE+D4 single point, with a search for lower electronic states, in the DFT code, 3 runs (155 to 156 atoms): 33 to 37 s each on one H100."]}